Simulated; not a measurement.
{"formula": "Na2PbNpCl8", "space_group": "P2/m", "property": "magnetic ground state among collinear orders", "method": {"name": "r²SCAN+U (U = 1 eV on Np)", "program": "dft", "known_error": "Our tests don't give its error for the magnetic order of a compound of Np or Pu, and it can choose the wrong order, or give one to a crystal that really has none."}, "notes": ["The moments are spins alone, and a site's is that within a sphere whose radius is about 0.4 of its atom's shortest bond.", "The values with spin–orbit coupling rest on a further run, with no atom moved and the spins started along c. All the others leave it out. A small change in an actinide's spin doesn't show that the coupling matters little.", "The moments on neptunium are the spins alone, without the orbital moment, which opposes the spin and is usually as large or larger. The real moments on neptunium, and their order, may be quite different, or they may vanish."], "caution": "Some of these results are doubtful; see the notes after them.", "structure": {"cell": {"a": 6.333, "b": 8.568, "c": 6.557, "beta": 92}, "sites": [["Na", "2i", 0, 0.2402, 0], ["Pb", "1g", 0.5, 0, 0.5], ["Np", "1h", 0.5, 0.5, 0.5], ["Cl", "2m", 0.2239, 0, 0.1632], ["Cl", "2n", 0.2399, 0.5, 0.1822], ["Cl", "4o", 0.2758, 0.2766, 0.6622]], "relaxed_in": "r²SCAN+U (U = 1 eV on Np)", "starting_structure": "a calculated one from the Alexandria database"}, "values": {"magnetic_order": "ferromagnetic", "kind_of_order_is_decided_in_this_method": false, "net_moment_μB_per_formula_unit": 3.0, "magnetisation_T": 0.098, "site_moments_μB": {"Np": 2.88}, "with_spin_orbit": {"sizes_of_spin_moments_μB": {"Np": 2.73}, "net_spin_moment_μB_per_formula_unit": 2.87}, "without_it_on_the_same_k_points": {"sizes_of_spin_moments_μB": {"Np": 2.88}, "net_spin_moment_μB_per_formula_unit": 3.0}, "list_of_orders": [{"order": "spins opposed in all of the Np–Np pairs at 6.33 Å, none at 6.56 Å and none at 8.57 Å", "energy_meV_per_magnetic_atom": -0.9}, {"order": "spins opposed in none of the Np–Np pairs at 6.33 Å, all at 6.56 Å and none at 8.57 Å", "energy_meV_per_magnetic_atom": -0.1}, {"order": "spins opposed in none of the Np–Np pairs at 6.33 Å, all at 6.56 Å and all at 8.57 Å", "energy_meV_per_magnetic_atom": -0.1}, {"order": "spins opposed in all of the Np–Np pairs at 6.33 Å, none at 6.56 Å and all at 8.57 Å", "energy_meV_per_magnetic_atom": -0.1}, {"order": "parallel spins", "energy_meV_per_magnetic_atom": 0}]}, "ground_state": {"method": "r²SCAN+U", "program": "dft", "energy_above_hull_meV_per_atom": 42}, "notes_on_the_results": {"notes": ["By their coarse meshes of k-points, the list's energies can be several meV off.", "The lowest orders that were compared lie within 1 meV per magnetic atom of each other, so in this method the crystal would order only below about 10 K, if at all, unless other pairs of spins couple more strongly.", "The magnetic order is undecided, since the lowest states are too close to rank with confidence. One of them has opposed spins and no net moment, and the values are for another.", "No state is clearly lower than this one, of those found from nine collinear starts. The list's distances and energies, per Np, are from rougher runs with fewer k-points, on the structure relaxed from parallel spins. With the full k-points, and relaxed only where that promised a gain, the best other state lies 0.2 meV per Np lower. That is so slight that parallel spins are shown by convention. The list leaves out further states, from 0.0 up.", "The electrons with a U may settle in several states, and this is the lowest that a search found in this cell. A run that starts from free atoms' orbitals, with high parallel spins, ends instead in another insulating state. That lies 17 meV per atom above the lowest state that a search of the orbitals finds, with both on a starting guess that a learned potential had relaxed and DFT hadn't."]}}